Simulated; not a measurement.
{"material": "amorphous Zr₀.₇Y₀.₃O₁.₈₅ on Si", "family": "amorphous insulators on silicon, germanium and other cubic channels", "design": {"channel": "Si", "host": "Zr", "guest": "Y", "share": 0.3, "nitrogen": 0}, "what": "one periodic stack of amorphous Zr₀.₇Y₀.₃O₁.₈₅ and Si(001), with two interfaces", "formula": "Y12Zr28O90Si88", "method": "A stack is periodic, with two abrupt interfaces on Si(001), and has no native oxide, interlayer, hydrogen or fixed charge. The insulator has just enough extra anions to take the electrons of the faces' cut bonds. The insulator was melted and quenched between the faces by the learned potential PET-MAD, with every mass set to 25 u, under restraints that keep the channel whole, its back bonds free of anions, the anions apart and the film unpolarised. Then r²SCAN relaxed it for up to about eight steps at one k-point, with the channel's inner planes held, and lined up the two sides by the potentials at their atoms. The insulator's edges are medians over 6 cells of the glass alone, which PET-MAD quenched and r²SCAN relaxed. They are from PBE0 with 1/ε∞ of exact exchange, in one snapshot of PET-MAD's zero-point and 300 K vibrations. The channel's edges are HSE06's at r²SCAN's lattice, with the valence edge raised as spin–orbit coupling raises r²SCAN's. The code is our DFT code, but for the channel's lattice and spin–orbit shift and the glass's ε∞, which are VASP's.", "check_against_measurements": {"summary": "This method failed its check, against internal photoemission from one group on 12 channels and photoemission from seven groups on silicon. Between channels, a change in the insulator's conduction edge over the channel's valence edge was 0.68 eV off (root mean square), where 0.5 was allowed and predicting no change gives 0.70. A change of insulator was 0.69 eV off for electrons, against 0.64, and 0.87 for holes, against 0.92. Without silica, both were about twice as far off as predicting no change. Against internal photoemission, the conduction edges of insulators other than silica lay 0.5 eV too low on silicon, on average, and 0.5 eV too high on germanium. Barriers for holes were 0.7 eV too high on average, and Al₂O₃'s and HfO₂'s on silicon 0.9 to 2.3 eV too high. Nine of the alloy channels weren't compared, SiGe among them. The channel's gap, which the barrier for electrons subtracts, is unchecked, as are the density, the permittivity and the bonds.", "properties": {}}, "caveats": ["The potential feels no long-range field, and it sets where the ions near the interface end up, and so the interface's dipole. Melting eight pairs again in r²SCAN moved their mean barriers by up to 0.7 eV, and the standard errors leave that out.", "A stack has a gap if r²SCAN gives it over 0.3 eV at its one k-point. The others are averaged in, and the mean is unsound if they are the majority.", "By our own rule, a cell is partly crystallised if its cations' strongest Bragg peak is over half a perfect crystal's. Glassy ones have 0.15 to 0.4 of it, and some lie between.", "The hybrid's gaps of these glasses can miss those of real films by about 2 eV either way. Silica's is 9.9 eV against a measured 8.9 (Afanas'ev and Stesmans, 2000)."], "why_null": "On silicon, melts by this potential put the conduction edges of Al₂O₃, AlN and ZrO₂ 0.9 to 1.7 eV below those from internal photoemission, so such melts' barriers are left null where the cations are mostly Al or mostly Zr.", "against_photoemission": "This very pair wasn't compared. In the check's ZrO₂ on Si, the insulator's conduction edge over the channel's valence edge is 0.57 eV below the median of 3 series of measurements (whose values span 1.0 eV), and the barrier for holes is 0.30 eV above the median of 3 series of measurements (whose values span 0.6 eV). This design may miss by another amount.", "this_stack": {"electron_barrier_ev": null, "hole_barrier_ev": null, "r2scan_gap_at_one_k_point_ev": 1.154}, "mean_of_all_stacks": {"electron_barrier_ev": null, "hole_barrier_ev": null, "percent_with_a_gap": 90.0}, "partly_crystallised": false, "strongest_bragg_peak_of_the_cations": 0.269, "mean_atom_of_the_channel_faces": {"bonds_to_insulator_anions": 2.0, "bonds_to_insulator_cations": 0.0, "bonds_along_the_face": 0.0, "share_with_under_four_bonds": 0.0}, "largest_force_left_ev_angstrom": 0.09, "quench_ps": 13.8, "structure_from_learned_potential": {"lattice_angstrom": [[10.88, 0.0, 0.0], [0.0, 10.88, 0.0], [0.0, 0.0, 31.835]], "sites_fractional": [["Si", 0.0213, 0.0364, 0.4278], ["Si", 0.226, 0.2425, 0.428], ["Si", 0.9756, 0.4766, 0.4288], ["Si", 0.2635, 0.7788, 0.4319], ["Si", 0.4863, 0.9711, 0.4364], ["Si", 0.7752, 0.2658, 0.4251], ["Si", 0.5192, 0.5327, 0.4281], ["Si", 0.7298, 0.7322, 0.4272], ["Si", 0.1216, 0.3789, 0.3837], ["Si", 0.3812, 0.1271, 0.3922], ["Si", 0.1245, 0.8827, 0.3876], ["Si", 0.3723, 0.6353, 0.3867], ["Si", 0.6257, 0.3807, 0.3875], ["Si", 0.8817, 0.1317, 0.3808], ["Si", 0.6241, 0.8783, 0.386], ["Si", 0.8739, 0.6238, 0.3863], ["Si", 0.0044, 0.2549, 0.3392], ["Si", 0.2548, 0.0043, 0.3445], ["Si", 0.0017, 0.7522, 0.3442], ["Si", 0.252, 0.5047, 0.3431], ["Si", 0.5014, 0.2501, 0.3452], ["Si", 0.7508, 0.0015, 0.3422], ["Si", 0.4994, 0.7531, 0.3421], ["Si", 0.7498, 0.5007, 0.3422], ["Si", 0.125, 0.125, 0.299], ["Si", 0.375, 0.375, 0.299], ["Si", 0.125, 0.625, 0.299], ["Si", 0.375, 0.875, 0.299], ["Si", 0.625, 0.125, 0.299], ["Si", 0.875, 0.375, 0.299], ["Si", 0.625, 0.625, 0.299], ["Si", 0.875, 0.875, 0.299], ["Si", 0.0, 0.0, 0.2563], ["Si", 0.25, 0.25, 0.2563], ["Si", 0.0, 0.5, 0.2563], ["Si", 0.25, 0.75, 0.2563], ["Si", 0.5, 0.0, 0.2563], ["Si", 0.75, 0.25, 0.2563], ["Si", 0.5, 0.5, 0.2563], ["Si", 0.75, 0.75, 0.2563], ["Si", 0.125, 0.375, 0.2136], ["Si", 0.375, 0.125, 0.2136], ["Si", 0.125, 0.875, 0.2136], ["Si", 0.375, 0.625, 0.2136], ["Si", 0.625, 0.375, 0.2136], ["Si", 0.875, 0.125, 0.2136], ["Si", 0.625, 0.875, 0.2136], ["Si", 0.875, 0.625, 0.2136], ["Si", 0.0, 0.25, 0.1709], ["Si", 0.25, 0.0, 0.1709], ["Si", 0.0, 0.75, 0.1709], ["Si", 0.25, 0.5, 0.1709], ["Si", 0.5, 0.25, 0.1709], ["Si", 0.75, 0.0, 0.1709], ["Si", 0.5, 0.75, 0.1709], ["Si", 0.75, 0.5, 0.1709], ["Si", 0.125, 0.125, 0.1282], ["Si", 0.375, 0.375, 0.1282], ["Si", 0.125, 0.625, 0.1282], ["Si", 0.375, 0.875, 0.1282], ["Si", 0.625, 0.125, 0.1282], ["Si", 0.875, 0.375, 0.1282], ["Si", 0.625, 0.625, 0.1282], ["Si", 0.875, 0.875, 0.1282], ["Si", 0.0042, 0.998, 0.0849], ["Si", 0.2525, 0.2487, 0.0836], ["Si", 0.0002, 0.5008, 0.0849], ["Si", 0.2513, 0.7471, 0.086], ["Si", 0.5002, 0.9996, 0.0871], ["Si", 0.7481, 0.255, 0.0855], ["Si", 0.5015, 0.4982, 0.0832], ["Si", 0.7528, 0.7476, 0.0844], ["Si", 0.1301, 0.3808, 0.0419], ["Si", 0.382, 0.1205, 0.0418], ["Si", 0.1312, 0.8719, 0.0421], ["Si", 0.3712, 0.622, 0.0419], ["Si", 0.6316, 0.38, 0.0382], ["Si", 0.8786, 0.1294, 0.0457], ["Si", 0.6229, 0.8746, 0.0452], ["Si", 0.8785, 0.625, 0.0399], ["Si", 0.9818, 0.2745, 0.0036], ["Si", 0.2799, 0.9711, 0.0003], ["Si", 0.0285, 0.7282, 0.9992], ["Si", 0.2363, 0.5153, 0.9947], ["Si", 0.5331, 0.2208, 0.0007], ["Si", 0.7406, 0.0138, 0.0066], ["Si", 0.483, 0.7653, 0.0029], ["Si", 0.7759, 0.4893, 0.9925], ["O", 0.2521, 0.9634, 0.6503], ["O", 0.161, 0.6292, 0.8421], ["Y", 0.8862, 0.0915, 0.827], ["Zr", 0.1045, 0.104, 0.9152], ["Zr", 0.1845, 0.3513, 0.6122], ["O", 0.6564, 0.7775, 0.562], ["Zr", 0.2686, 0.5189, 0.6871], ["O", 0.5796, 0.3835, 0.7836], ["O", 0.0489, 0.5017, 0.9001], ["O", 0.539, 0.2241, 0.8709], ["O", 0.0327, 0.2373, 0.8735], ["O", 0.57, 0.0036, 0.7186], ["Y", 0.9151, 0.5547, 0.7196], ["Zr", 0.9229, 0.3611, 0.9101], ["O", 0.2664, 0.2314, 0.7607], ["O", 0.2934, 0.6035, 0.5443], ["O", 0.1726, 0.371, 0.5495], ["O", 0.0203, 0.5929, 0.5545], ["Zr", 0.1265, 0.8119, 0.6571], ["O", 0.3103, 0.346, 0.8411], ["Zr", 0.0917, 0.6827, 0.9054], ["O", 0.8675, 0.4373, 0.8551], ["O", 0.9125, 0.3556, 0.7335], ["O", 0.2911, 0.4503, 0.9541], ["Zr", 0.3316, 0.7097, 0.8391], ["O", 0.7686, 0.0259, 0.8823], ["Zr", 0.9718, 0.0115, 0.5603], ["O", 0.5619, 0.9774, 0.4822], ["O", 0.6684, 0.5834, 0.8264], ["O", 0.8156, 0.4688, 0.6487], ["Zr", 0.0204, 0.5164, 0.8288], ["O", 0.1034, 0.3814, 0.7996], ["Y", 0.397, 0.3486, 0.9039], ["Zr", 0.7167, 0.9203, 0.7396], ["O", 0.946, 0.0084, 0.4711], ["O", 0.073, 0.1525, 0.6952], ["O", 0.2551, 0.3205, 0.4694], ["O", 0.5296, 0.9847, 0.9204], ["Zr", 0.7612, 0.9976, 0.4775], ["O", 0.629, 0.9637, 0.6168], ["O", 0.9546, 0.7461, 0.8697], ["Zr", 0.1387, 0.7214, 0.5353], ["O", 0.442, 0.3472, 0.5448], ["O", 0.7758, 0.8791, 0.6806], ["O", 0.2782, 0.7027, 0.6706], ["O", 0.985, 0.7792, 0.9529], ["Y", 0.8002, 0.7391, 0.8215], ["Zr", 0.9389, 0.0377, 0.6793], ["O", 0.0032, 0.9836, 0.8886], ["O", 0.8153, 0.1445, 0.6409], ["O", 0.8871, 0.382, 0.9832], ["O", 0.6315, 0.2749, 0.6984], ["O", 0.2208, 0.3288, 0.6818], ["O", 0.6708, 0.7481, 0.7609], ["O", 0.6357, 0.3067, 0.6132], ["O", 0.8795, 0.3621, 0.4464], ["O", 0.0037, 0.661, 0.6673], ["Y", 0.3803, 0.3928, 0.7795], ["O", 0.1256, 0.1363, 0.4417], ["O", 0.4902, 0.2453, 0.9533], ["O", 0.273, 0.1847, 0.6123], ["O", 0.2261, 0.0198, 0.9554], ["Zr", 0.695, 0.7849, 0.6275], ["O", 0.7659, 0.2747, 0.9067], ["O", 0.1743, 0.5315, 0.6264], ["O", 0.2488, 0.1171, 0.8766], ["O", 0.0211, 0.5256, 0.4739], ["Zr", 0.0913, 0.2983, 0.7363], ["Zr", 0.7371, 0.3038, 0.7477], ["O", 0.1309, 0.6236, 0.9801], ["O", 0.6302, 0.6283, 0.4426], ["O", 0.4508, 0.0886, 0.5666], ["Zr", 0.9619, 0.5538, 0.6169], ["O", 0.4155, 0.8541, 0.5744], ["O", 0.6488, 0.1234, 0.9875], ["O", 0.1907, 0.7937, 0.5922], ["O", 0.7978, 0.0969, 0.7221], ["O", 0.8159, 0.9282, 0.7945], ["O", 0.923, 0.2005, 0.558], ["O", 0.4693, 0.15, 0.6545], ["O", 0.5517, 0.6939, 0.9659], ["O", 0.039, 0.8972, 0.702], ["O", 0.7634, 0.9977, 0.5375], ["O", 0.567, 0.6604, 0.6405], ["O", 0.7108, 0.5015, 0.7278], ["Zr", 0.4612, 0.2592, 0.5987], ["O", 0.4132, 0.5947, 0.7945], ["Y", 0.6714, 0.3726, 0.8492], ["O", 0.1977, 0.7417, 0.4754], ["O", 0.3802, 0.8657, 0.9854], ["Y", 0.829, 0.6937, 0.5357], ["Y", 0.3671, 0.6703, 0.6046], ["O", 0.4695, 0.7315, 0.8799], ["Zr", 0.3263, 0.4378, 0.5126], ["O", 0.7519, 0.5347, 0.9452], ["Y", 0.2898, 0.1347, 0.6846], ["Zr", 0.6028, 0.6413, 0.9085], ["Zr", 0.5888, 0.5832, 0.771], ["Y", 0.3625, 0.9344, 0.895], ["O", 0.8394, 0.4498, 0.5619], ["O", 0.0462, 0.1536, 0.7877], ["O", 0.8049, 0.9503, 0.9669], ["O", 0.4351, 0.495, 0.7164], ["Zr", 0.6413, 0.1034, 0.67], ["O", 0.7269, 0.1744, 0.4618], ["O", 0.126, 0.4947, 0.7267], ["O", 0.3751, 0.8744, 0.4448], ["O", 0.4496, 0.4953, 0.4702], ["O", 0.7772, 0.7988, 0.4708], ["O", 0.3963, 0.4256, 0.6293], ["Zr", 0.5706, 0.9456, 0.5559], ["Y", 0.5988, 0.4609, 0.6654], ["Zr", 0.8543, 0.8807, 0.9109], ["O", 0.843, 0.6996, 0.6043], ["O", 0.0265, 0.2261, 0.957], ["Zr", 0.8248, 0.303, 0.6049], ["O", 0.2448, 0.771, 0.9022], ["O", 0.9918, 0.9624, 0.6205], ["Zr", 0.2892, 0.9947, 0.5887], ["O", 0.925, 0.6125, 0.7858], ["O", 0.7275, 0.7661, 0.8881], ["O", 0.331, 0.8797, 0.8285], ["O", 0.1501, 0.0217, 0.55], ["O", 0.976, 0.8298, 0.5363], ["Y", 0.988, 0.3811, 0.5226], ["O", 0.5394, 0.4757, 0.892], ["Zr", 0.6304, 0.1266, 0.912], ["O", 0.7641, 0.2314, 0.8046], ["O", 0.0045, 0.3584, 0.6205], ["Zr", 0.1805, 0.2178, 0.8248]]}, "structure_after_r2scan": {"lattice_angstrom": [[10.88, 0.0, 0.0], [0.0, 10.88, 0.0], [0.0, 0.0, 31.835]], "sites_fractional": [["Si", 0.0149, 0.0332, 0.4267], ["Si", 0.2239, 0.2326, 0.4253], ["Si", 0.9782, 0.4711, 0.428], ["Si", 0.2573, 0.7756, 0.4303], ["Si", 0.4802, 0.9658, 0.4342], ["Si", 0.7727, 0.2641, 0.4242], ["Si", 0.5141, 0.5291, 0.4276], ["Si", 0.7253, 0.7277, 0.4256], ["Si", 0.1213, 0.374, 0.3828], ["Si", 0.3791, 0.121, 0.3905], ["Si", 0.1199, 0.8808, 0.3868], ["Si", 0.3681, 0.632, 0.3865], ["Si", 0.622, 0.3781, 0.3877], ["Si", 0.8786, 0.1311, 0.38], ["Si", 0.6211, 0.8749, 0.3849], ["Si", 0.8742, 0.6205, 0.3866], ["Si", 0.0026, 0.2529, 0.3385], ["Si", 0.2519, 0.0012, 0.3437], ["Si", 0.9995, 0.7497, 0.3436], ["Si", 0.2502, 0.502, 0.3425], ["Si", 0.4998, 0.2479, 0.3445], ["Si", 0.7489, 0.9996, 0.3418], ["Si", 0.4958, 0.7493, 0.3416], ["Si", 0.7482, 0.4983, 0.3424], ["Si", 0.125, 0.125, 0.299], ["Si", 0.375, 0.375, 0.299], ["Si", 0.125, 0.625, 0.299], ["Si", 0.375, 0.875, 0.299], ["Si", 0.625, 0.125, 0.299], ["Si", 0.875, 0.375, 0.299], ["Si", 0.625, 0.625, 0.299], ["Si", 0.875, 0.875, 0.299], ["Si", 0.0, 0.0, 0.2563], ["Si", 0.25, 0.25, 0.2563], ["Si", 0.0, 0.5, 0.2563], ["Si", 0.25, 0.75, 0.2563], ["Si", 0.5, 0.0, 0.2563], ["Si", 0.75, 0.25, 0.2563], ["Si", 0.5, 0.5, 0.2563], ["Si", 0.75, 0.75, 0.2563], ["Si", 0.125, 0.375, 0.2136], ["Si", 0.375, 0.125, 0.2136], ["Si", 0.125, 0.875, 0.2136], ["Si", 0.375, 0.625, 0.2136], ["Si", 0.625, 0.375, 0.2136], ["Si", 0.875, 0.125, 0.2136], ["Si", 0.625, 0.875, 0.2136], ["Si", 0.875, 0.625, 0.2136], ["Si", 0.0, 0.25, 0.1709], ["Si", 0.25, 0.0, 0.1709], ["Si", 0.0, 0.75, 0.1709], ["Si", 0.25, 0.5, 0.1709], ["Si", 0.5, 0.25, 0.1709], ["Si", 0.75, 0.0, 0.1709], ["Si", 0.5, 0.75, 0.1709], ["Si", 0.75, 0.5, 0.1709], ["Si", 0.125, 0.125, 0.1282], ["Si", 0.375, 0.375, 0.1282], ["Si", 0.125, 0.625, 0.1282], ["Si", 0.375, 0.875, 0.1282], ["Si", 0.625, 0.125, 0.1282], ["Si", 0.875, 0.375, 0.1282], ["Si", 0.625, 0.625, 0.1282], ["Si", 0.875, 0.875, 0.1282], ["Si", 0.0036, 0.9982, 0.0849], ["Si", 0.2519, 0.2489, 0.0836], ["Si", 0.0005, 0.4997, 0.0846], ["Si", 0.2501, 0.7473, 0.0857], ["Si", 0.4998, 0.9995, 0.0868], ["Si", 0.7485, 0.254, 0.0853], ["Si", 0.5011, 0.4982, 0.0833], ["Si", 0.7526, 0.7475, 0.0845], ["Si", 0.1295, 0.3792, 0.0408], ["Si", 0.3793, 0.12, 0.0413], ["Si", 0.1282, 0.8714, 0.0413], ["Si", 0.37, 0.6212, 0.0418], ["Si", 0.6298, 0.378, 0.038], ["Si", 0.878, 0.128, 0.0447], ["Si", 0.6224, 0.8736, 0.0448], ["Si", 0.8767, 0.623, 0.0396], ["Si", 0.9807, 0.2729, 0.0025], ["Si", 0.278, 0.9698, 0.9998], ["Si", 0.026, 0.726, 0.9986], ["Si", 0.2354, 0.5157, 0.9942], ["Si", 0.5304, 0.2196, 0.0003], ["Si", 0.7385, 0.0131, 0.0061], ["Si", 0.4809, 0.7652, 0.0031], ["Si", 0.7741, 0.4857, 0.9928], ["O", 0.2382, 0.949, 0.6462], ["O", 0.1599, 0.6167, 0.8427], ["Y", 0.8782, 0.0834, 0.8254], ["Zr", 0.1006, 0.0956, 0.9141], ["Zr", 0.1657, 0.339, 0.6083], ["O", 0.6402, 0.7689, 0.5608], ["Zr", 0.2571, 0.5036, 0.6825], ["O", 0.5723, 0.3758, 0.7821], ["O", 0.0419, 0.4951, 0.8997], ["O", 0.5356, 0.2186, 0.8708], ["O", 0.0298, 0.2289, 0.8721], ["O", 0.5585, 0.9931, 0.716], ["Y", 0.9087, 0.5469, 0.7196], ["Zr", 0.9214, 0.3517, 0.9093], ["O", 0.257, 0.2242, 0.758], ["O", 0.2759, 0.592, 0.5417], ["O", 0.1627, 0.3575, 0.5457], ["O", 0.9979, 0.5777, 0.5524], ["Zr", 0.1097, 0.7999, 0.6525], ["O", 0.3065, 0.3349, 0.8394], ["Zr", 0.0863, 0.676, 0.905], ["O", 0.8648, 0.427, 0.8538], ["O", 0.9025, 0.3469, 0.7322], ["O", 0.2907, 0.4539, 0.9527], ["Zr", 0.3285, 0.7019, 0.8386], ["O", 0.7617, 0.0195, 0.8807], ["Zr", 0.9566, 0.9991, 0.5566], ["O", 0.5527, 0.9758, 0.4804], ["O", 0.6681, 0.5736, 0.8239], ["O", 0.7993, 0.4487, 0.6446], ["Zr", 0.0172, 0.5078, 0.8281], ["O", 0.0979, 0.3737, 0.7979], ["Y", 0.393, 0.346, 0.903], ["Zr", 0.7051, 0.9119, 0.7379], ["O", 0.9376, 0.002, 0.4697], ["O", 0.0567, 0.1396, 0.6939], ["O", 0.2638, 0.3074, 0.4662], ["O", 0.5256, 0.9803, 0.9194], ["Zr", 0.7513, 0.9923, 0.4756], ["O", 0.6118, 0.9544, 0.6152], ["O", 0.9499, 0.7397, 0.8688], ["Zr", 0.1201, 0.7041, 0.5313], ["O", 0.4333, 0.3429, 0.5441], ["O", 0.7644, 0.8696, 0.6787], ["O", 0.2617, 0.6875, 0.6652], ["O", 0.9785, 0.7741, 0.9523], ["Y", 0.7966, 0.732, 0.8203], ["Zr", 0.923, 0.0261, 0.6761], ["O", 0.9966, 0.9763, 0.8879], ["O", 0.7995, 0.1339, 0.6378], ["O", 0.8853, 0.3796, 0.9818], ["O", 0.6178, 0.2653, 0.6972], ["O", 0.2018, 0.3147, 0.6778], ["O", 0.6669, 0.7381, 0.7586], ["O", 0.6158, 0.2912, 0.612], ["O", 0.8777, 0.3601, 0.4459], ["O", 0.9858, 0.6489, 0.6649], ["Y", 0.3717, 0.3861, 0.7774], ["O", 0.1201, 0.132, 0.4407], ["O", 0.4871, 0.2448, 0.9528], ["O", 0.2559, 0.1717, 0.6095], ["O", 0.2248, 0.0164, 0.9544], ["Zr", 0.6788, 0.7757, 0.6262], ["O", 0.7628, 0.2683, 0.9059], ["O", 0.1496, 0.5166, 0.6238], ["O", 0.2407, 0.1028, 0.8737], ["O", 0.0323, 0.5135, 0.4731], ["Zr", 0.0812, 0.2872, 0.7346], ["Zr", 0.7274, 0.2935, 0.7456], ["O", 0.1291, 0.6229, 0.9793], ["O", 0.6266, 0.6235, 0.4415], ["O", 0.4361, 0.0797, 0.5643], ["Zr", 0.9432, 0.54, 0.6148], ["O", 0.4012, 0.8451, 0.5707], ["O", 0.6454, 0.122, 0.9869], ["O", 0.1741, 0.7806, 0.5875], ["O", 0.7853, 0.0879, 0.7195], ["O", 0.8058, 0.9214, 0.793], ["O", 0.9044, 0.1864, 0.5537], ["O", 0.4517, 0.1415, 0.6534], ["O", 0.5475, 0.6944, 0.9654], ["O", 0.0276, 0.8863, 0.6978], ["O", 0.7503, 0.9871, 0.5358], ["O", 0.5524, 0.6494, 0.6381], ["O", 0.7024, 0.492, 0.7252], ["Zr", 0.4415, 0.2481, 0.5967], ["O", 0.409, 0.5872, 0.7935], ["Y", 0.6673, 0.3648, 0.848], ["O", 0.1872, 0.7383, 0.4732], ["O", 0.3782, 0.8646, 0.9852], ["Y", 0.808, 0.6813, 0.5342], ["Y", 0.3536, 0.6629, 0.6007], ["O", 0.4645, 0.725, 0.8798], ["Zr", 0.3172, 0.4279, 0.51], ["O", 0.7426, 0.5325, 0.9461], ["Y", 0.2716, 0.12, 0.6819], ["Zr", 0.5988, 0.636, 0.9091], ["Zr", 0.584, 0.5744, 0.7697], ["Y", 0.359, 0.9272, 0.8938], ["O", 0.8129, 0.4359, 0.5566], ["O", 0.0387, 0.1457, 0.7865], ["O", 0.7996, 0.9513, 0.9652], ["O", 0.421, 0.4823, 0.7136], ["Zr", 0.6256, 0.0956, 0.6677], ["O", 0.7235, 0.1707, 0.4602], ["O", 0.1171, 0.4831, 0.7238], ["O", 0.3693, 0.8695, 0.4438], ["O", 0.4449, 0.4946, 0.4703], ["O", 0.769, 0.7933, 0.4697], ["O", 0.3765, 0.4179, 0.6278], ["Zr", 0.5577, 0.938, 0.5538], ["Y", 0.5847, 0.449, 0.6637], ["Zr", 0.8476, 0.8755, 0.9101], ["O", 0.8237, 0.6855, 0.6029], ["O", 0.0254, 0.2222, 0.9559], ["Zr", 0.803, 0.2907, 0.5997], ["O", 0.2379, 0.767, 0.9006], ["O", 0.9772, 0.9501, 0.6173], ["Zr", 0.273, 0.9837, 0.5847], ["O", 0.9237, 0.6057, 0.785], ["O", 0.7221, 0.7586, 0.8867], ["O", 0.3294, 0.8711, 0.8271], ["O", 0.1345, 0.0118, 0.5462], ["O", 0.9592, 0.8152, 0.5343], ["Y", 0.9736, 0.3718, 0.5214], ["O", 0.5358, 0.4713, 0.8901], ["Zr", 0.6265, 0.1223, 0.9124], ["O", 0.7556, 0.2221, 0.8027], ["O", 0.9856, 0.3452, 0.611], ["Zr", 0.1751, 0.2088, 0.8233]]}, "definitions": "The barrier for holes is the channel's valence edge less the insulator's, and that for electrons is the insulator's conduction edge less the channel's. By our own rule, the glass's valence edge passes over one filled level for every 20 anions, which in oxides usually puts it 0.2 to 0.7 eV under the highest, and with nitrogen can put it further. Its conduction edge passes over up to as many empty levels that are spread over fewer than ten atoms.", "run_times": ["r²SCAN and HSE06 on the channel's crystal in our DFT code (8 atoms): 26 s on 16 vCPUs (Intel Xeon).", "melt, quench and vibrations of the glass with PET-MAD, 6 runs (97 atoms): 1,928 to 1,986 s each on 4 vCPUs (AMD EPYC).", "r²SCAN relaxation of the glass in our DFT code, 6 runs (97 atoms): 87 to 364 s each on 16 vCPUs (AMD EPYC, Intel Xeon).", "levels of the glass in our DFT code, once with HSE06 and twice with dielectric-dependent PBE0, 6 runs (97 atoms): 186 to 723 s each on 16 vCPUs (AMD EPYC, Intel Xeon).", "melt and quench of the insulator on the channel with PET-MAD, 10 runs (218 atoms): 582 to 1,185 s each on 16 vCPUs (AMD EPYC, Intel Xeon).", "r²SCAN relaxation of the stack in our DFT code, 10 runs (218 atoms): 94 to 195 s each on 16 vCPUs (AMD EPYC, Intel Xeon)."]}